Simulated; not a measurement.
{"formula": "Bi4SnTe7", "space_group": "P-3m1", "property": "Seebeck coefficient against doping and temperature", "of": {"carriers": "electrons"}, "method": {"name": "Boltzmann equation at a constant relaxation time, on r²SCAN's bands with spin–orbit coupling and without rVV10", "program": "The DFT code and BoltzTraP2 26.3.1", "known_error": "In our tests on six undoped semimetals at 300 K, it had the wrong sign in four, and missed the measured coefficients by 9 to 177 μV/K. In later tests with the DFT code on ScAs and WSi₂, whose bands overlap by over 1 eV, it had the right signs, and missed their small coefficients by up to 7 μV/K. In our tests on 18 doped crystals with gaps under 1 eV in r²SCAN, it missed 76 measured coefficients by 24 μV/K in the median, and nine in ten by under 100. Our checks add no k-points between the lines that a note describes, so a value can occasionally be off by several times what they show, above all where many bands cross near an edge, as in a supercell."}, "notes": ["Each mass is that of one parabolic band with as many electrons and the same conductivity or Seebeck coefficient. Those are of the electrons alone, and count the undoped crystal's own among them.", "The values without an axis are for grains of all orientations side by side.", "While one sign of carrier conducts, the coefficient depends on how the relaxation time changes with energy, and not on its length. The second set of values has scattering in proportion to the density of states, which in doped crystals missed measurements by more, nearly always falling short, and sometimes had the wrong sign.", "Doping only moves the Fermi level in the static crystal's bands, which is crude at 10²¹ per cm³. Phonon drag and polarons are left out, and whether the crystal can be so doped or so heated isn't calculated.", "The remaining notes are on the crystal's structure and ground state.", "Without spin–orbit coupling, the gap in r²SCAN+rVV10 of a compound of Pb, Bi or Po can be far wider than the real one, as it is in PbTe and Bi₂Te₃.", "With spin–orbit coupling a gap in r²SCAN+rVV10 is usually too narrow, so it needn't be nearer the real one than the gap without."], "caution": "Some of these results are doubtful; see the notes after them.", "values": {"net_doping_per_cm3": [1e+18, 1e+19, 1e+20, 1e+21], "seebeck_coefficient_microvolt_per_K": {"300 K": [68, -57, -60, null], "600 K": [9, -12, -90, null], "900 K": [-25, -32, -83, null]}, "seebeck_coefficient_with_scattering_by_density_of_states_microvolt_per_K": {"300 K": [-61, -80, -34, null], "600 K": [-72, -74, -60, null], "900 K": [-77, -77, -65, null]}, "seebeck_coefficient_by_axis_microvolt_per_K": {"a": {"300 K": [34, -77, -60, null], "600 K": [-18, -37, -92, null], "900 K": [-45, -51, -88, null]}, "c": {"300 K": [293, 243, -75, null], "600 K": [224, 217, -46, null], "900 K": [144, 135, -7, null]}}, "conductivity_over_relaxation_time_1e18_per_ohm_m_s": {"300 K": [1.4, 1.5, 7.6, null], "600 K": [4.2, 4.2, 7.6, null], "900 K": [7.2, 7.3, 9.1, null]}, "conductivity_over_relaxation_time_by_axis_1e18_per_ohm_m_s": {"a": {"300 K": [1.8, 2.2, 11, null], "600 K": [5.6, 5.7, 11, null], "900 K": [9.6, 9.8, 13, null]}, "c": {"300 K": [0.54, 0.3, 0.56, null], "600 K": [1.4, 1.3, 0.84, null], "900 K": [2.3, 2.2, 1.8, null]}}, "undoped_seebeck_coefficient_microvolt_per_K": {"300 K": 84, "600 K": 12, "900 K": -24}, "undoped_seebeck_coefficient_with_scattering_by_density_of_states_microvolt_per_K": {"300 K": -56, "600 K": -72, "900 K": -77}, "undoped_seebeck_coefficient_by_axis_microvolt_per_K": {"a": {"300 K": 50, "600 K": -16, "900 K": -44}, "c": {"300 K": 292, "600 K": 224, "900 K": 145}}, "undoped_conductivity_over_relaxation_time_1e18_per_ohm_m_s": {"300 K": 1.4, "600 K": 4.2, "900 K": 7.2}, "undoped_conductivity_over_relaxation_time_by_axis_1e18_per_ohm_m_s": {"a": {"300 K": 1.8, "600 K": 5.6, "900 K": 9.6}, "c": {"300 K": 0.59, "600 K": 1.4, "900 K": 2.3}}, "undoped_carriers_of_each_sign_per_cm3": {"300 K": 6e+18, "600 K": 3e+19, "900 K": 6.9e+19}, "fermi_level_above_the_conduction_band_bottom_eV": {"300 K": [0.0, 0.03, 0.16, null], "600 K": [0.04, 0.05, 0.15, null], "900 K": [0.07, 0.08, 0.15, null]}, "conductivity_mass_in_electron_masses": {"300 K": [0.27, 0.28, 0.37, null], "600 K": [0.34, 0.35, 0.39, null], "900 K": [0.41, 0.41, 0.44, null]}, "seebeck_mass_in_electron_masses": {"300 K": [0.38, 0.38, 0.44, null], "600 K": [0.42, 0.42, 0.43, null], "900 K": [0.44, 0.44, 0.45, null]}, "highest_power_factor_over_relaxation_time_1e10_W_per_m_K2_s": {"300 K": 4.3, "600 K": 13, "900 K": 22}, "doping_at_that_power_factor_per_cm3": {"300 K": 7e+20, "600 K": 8e+20, "900 K": 9e+20}, "seebeck_coefficient_at_that_power_factor_microvolt_per_K": {"300 K": -37, "600 K": -62, "900 K": -78}, "gap_of_these_bands_eV": 0.03}, "structure": {"cell": {"a": 4.407, "c": 24.574}, "sites": [["Bi", "2d", "1/3", "2/3", 0.159], ["Bi", "2d", "1/3", "2/3", 0.4172], ["Sn", "1a", 0, 0, 0], ["Te", "1b", 0, 0, 0.5], ["Te", "2c", 0, 0, 0.2281], ["Te", "2d", "1/3", "2/3", 0.6523], ["Te", "2d", "1/3", "2/3", 0.9246]], "relaxed_in": "r²SCAN+rVV10", "starting_structure": "a calculated one from the Materials Project"}, "ground_state": {"method": "r²SCAN+rVV10", "program": "dft", "energy_above_hull_meV_per_atom": 1, "magnetic_order": "none"}, "notes_on_the_results": {"notes": ["The undoped crystal's own electrons and holes change the coefficient by 10 μV/K or more up to 10¹⁹ per cm³ at 300 K, up to 10²⁰ at 600 K and up to 10²⁰ at 900 K, and the second set's often at heavier doping and lower temperature too. Those values, of which some even have their sign reversed, hang on the gap, and on giving electrons and holes the same relaxation time. r²SCAN usually makes a gap too narrow. HSE06 gives these bands a gap of 0.06 eV.", "The bands have a gap of 0.03 eV, against a gap of 0.68 eV without spin–orbit coupling. A narrow gap or an overlap can change much with the method, and these results with it.", "The sums count the calculated bands' states within 1.2 eV of the band edges, with BoltzTraP2's limit on the Fermi function's argument (fd._FD_XMAX) set to 60. For the second set, our script finds the mean squared velocity at each energy in bins of 0.005 meV, on up to eight randomly shifted k-meshes.", "BoltzTraP2 interpolated the bands from 913 k-points that symmetry leaves distinct, and misses further points near the edges by about 1 meV. The crystal's lattice planes lie up to 24.6 Å apart, so each k-point near a band edge was put on a line of 16 across the zone, at right angles to those planes. As a check, the sums were repeated with lines of half as many, and with a Fourier series that is smoother from one line to the next, and on a coarser mesh of the interpolated bands, each time with other random shifts. That changes the given tables of Seebeck coefficients and conductivities by 5% or less, with a coefficient's size taken as at least 86 μV/K and at most 500.", "The undoped values hang on the gap, and the coefficient above all on the assumption that electrons and holes have the same relaxation time. At 300 and 600 K the two sets disagree even in its sign, so the bands alone don't settle it.", "A null Seebeck coefficient at one doping is where the Fermi level would lie over 0.5 eV beyond the gap, which wasn't calculated.", "The highest power factor is sought among the dopings of 10¹⁷ to 10²¹ per cm³ that give the coefficient the carriers' own sign, and leave the Fermi level within 0.5 eV of the gap. At 300, 600 and 900 K it is still rising at one of those limits. At 300, 600 and 900 K its coefficient is under 100 μV/K in size, so the carriers' own conduction of heat would leave a poor thermoelectric."]}, "run_times": {"this_property": ["r²SCAN single point, 2 runs (12 atoms): 9 s (25 k-points) and 14 s (144 k-points) on 4 vCPUs (AMD EPYC).", "r²SCAN single point with band energies (12 atoms, 98 k-points, bands at 39 k-points): 11 s on 16 vCPUs (AMD EPYC).", "r²SCAN single point with band energies (12 atoms, 98 k-points, bands at 3 k-points): 14 s on 4 vCPUs (AMD EPYC).", "r²SCAN+SOC single point with band energies, 8 runs (12 atoms, 98 k-points): from 28 s (bands at 19 k-points) to 5.0 min (bands at 196 k-points) on 16 vCPUs, summing to 20 min.", "BoltzTraP2, band interpolation and Boltzmann transport, 4 runs (12 atoms, 12 bands): from 32 s (461 irreducible k-points) to 94 s (913 irreducible k-points) on 4 vCPUs (AMD EPYC), summing to 4.2 min.", "Together these used 5.8 vCPU-hours."]}}